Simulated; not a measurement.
{"property": "hyperfine couplings of a paramagnetic defect, as ESR and ENDOR would see them", "host": "rutile SnO₂", "formula": "SnO2", "defect": "Hg on a site of Sn", "symbol": "Hg_Sn", "charge": 1, "spin_S": "1/2", "method": "Every coupling is calculated by DFT, and not measured, in the plane-wave PAW program VASP 6.6.1 (a patched build), with the tensors as in Szász, Hornos, Marsman and Gali (Phys. Rev. B 88, 075202). Each is under its method's name: the screened hybrid HSE06; DD-PBE0, an unscreened hybrid with a share of 1/ε∞ = 0.243 of exact exchange (with ε∞ from r²SCAN in our DFT code); the meta-GGA r²SCAN; or the GGA PBEsol. With less exact exchange a trapped carrier tends to spread further. The cell has 120 sites, on r²SCAN's lattice from our DFT code, with the Γ point alone, a cutoff of 400 eV and the PAW files Hg, O and Sn_d_GW. The starting structure and the spin came from an earlier search over sites, shapes and spins, in r²SCAN and HSE06 in our DFT code. HSE06 relaxed it at that spin, aiming at forces under 0.05 eV/Å. Each method was then made self-consistent at that one structure and spin, from HSE06's orbitals. The contact term includes VASP's perturbative term for the core's polarisation at O, which VASP finds with a GGA's potential in every method. It leaves out the frozen core's polarisation at Hg and Sn. The calculation is scalar-relativistic, with no spin–orbit coupling, and so has no g shift and no orbital term. It has no vibrations either. Nuclear spins, moments and abundances are from EasySpin's table, after Stone (IAEA INDC(NDS)-0658 and 0650).", "lab_check": "For nuclei other than transition-metal guests' own, the method passed its check against 73 measured couplings of 45 centres: HSE06's median error in a coupling's size was 7%, with 65 within 30%. DD-PBE0's was 7%, r²SCAN's 10% and PBEsol's 19%. HSE06's median error in 16 measured quadrupole couplings' sizes was 8%, and 58 of 71 centres had the point group of their source's model. Signs weren't checked, and many of the measured values were read from abstracts or from others' tables. Another 8 measured centres have no finished calculation.", "known_error": "In tests in HSE06 on a few centres, the largest coupling of the atom with the most spin changed by up to 7% in a cell twice as large (5 centres, in SiC, AlN, Si₃N₄ and HfO₂), by up to 3% with a higher cutoff and finer grids (9 centres), and by under 1% when relaxed further (10). In the first two of those tests, weaker couplings changed by up to 11% and 6%. All of those were at the Γ point. For five more centres in smaller cells of InGaZnO₄, In₂O₃ and ZnO, three of them at a mean-value point, the higher cutoff and finer grids changed none by over 4%. In narrower gaps the spin reaches further, and the errors are larger: for Se⁺ in Si, in PBEsol, 512 sites on a mesh changed the nearest Si's coupling by about 20%, and a weaker one by over a factor of two. Each PAW file was tested on a few small radicals or free ions, against all-electron X2C in PySCF in the same functional, with the coupling's operator by our own code. Each isotope below has VASP's error in a for the worst test with s-like spin, and for the worst with pure p or d spin, whose a comes from polarisation alone, where there was such a test. Those errors are percentages of the all-electron HSE06 value, and a positive one lies on the side away from zero. With p or d spin, much of r²SCAN's and PBEsol's difference from HSE06 in a is this error in the core's treatment, so b and the atoms' spins compare the functionals more fairly. The field gradients weren't tested in that way. Quadrupole couplings of B, Zn, Ga, Ge and In may be somewhat off. Searching 47 defects again, with three times the random moves, found a state that was over 0.1 eV lower at 5 of their 154 stable charges (3%), all in oxides.", "definitions": "Couplings are for H = S·A·I, with the state's whole spin S, and include the sign of the isotope's magnetic moment. The isotropic part a is the contact term. The axial part b is half of the dipolar principal value of largest size, so an axial tensor has a + 2b along its axis and a − b across it. At g = 2, 28.0 MHz splits a line by 1 mT. Vzz is the electric field gradient's principal value of largest size, and η is |Vxx − Vyy|/|Vzz|. In the methods other than HSE06, b and Vzz are from the principal values whose axes lie nearest to HSE06's. An atom's spin is the net spin, in electrons, of all the space that is nearer to it than to any other atom, so a vacancy's is shared among its neighbours. The parts by angular momentum are those within its PAW sphere, which misses much of a diffuse orbital and can take in some of a neighbour's. Places are in Å from the defect's middle. They and the axes are in the Cartesian frame of the primitive cell below. A small v is a vacancy.", "notes": ["The a of Hg is rough here, as it leaves out the core's polarisation. VASP's term for that is 33% of it in HSE06, 34% of it in DD-PBE0, 47% of it in r²SCAN and 88% of it in PBEsol."], "structure_in_HSE06": {"in_words": "One Hg lies on a 6-fold site of Sn, with 6 O at 2.04 to 2.21 Å.", "atoms_as_element_x_y_z_spin": ["Hg 0.00 0.00 0.00 0.16", "O 1.44 1.45 0.00 0.03", "O -1.44 -1.45 0.00 0.03", "O -0.90 0.90 1.61 0.04", "O 0.90 -0.90 -1.61 0.04", "O 0.98 -0.97 1.73 0.30", "O -0.98 0.97 -1.73 0.30"]}, "spin_on_all_atoms_by_element": {"HSE06": {"Hg": 0.16, "O": 0.85, "Sn": -0.01}, "DD-PBE0": {"Hg": 0.16, "O": 0.85, "Sn": -0.01}, "r²SCAN": {"Hg": 0.17, "O": 0.84, "Sn": -0.01}, "PBEsol": {"Hg": 0.17, "O": 0.83, "Sn": 0.0}}, "isotopes": {"¹⁹⁹Hg": {"I": "1/2", "γ/2π_MHz/T": 7.712, "natural_abundance_percent": 16.87, "tests_on_radicals": {"with s-like spin": {"all_electron_a_in_HSE06_MHz": 6331, "VASP's_error_percent": {"HSE06": 7, "r²SCAN": 8, "PBEsol": 13}}, "VASP's_error_in_b_in_HSE06_percent": 9}}, "¹¹⁹Sn": {"I": "1/2", "γ/2π_MHz/T": -15.966, "natural_abundance_percent": 8.59, "tests_on_radicals": {"with s-like spin": {"all_electron_a_in_HSE06_MHz": -4108, "VASP's_error_percent": {"HSE06": -2, "r²SCAN": -3, "PBEsol": 4}}, "with pure p spin": {"all_electron_a_in_HSE06_MHz": -1134, "VASP's_error_percent": {"HSE06": -9, "r²SCAN": -22, "PBEsol": 8}}, "VASP's_error_in_b_in_HSE06_percent": 0}}, "¹⁷O": {"I": "5/2", "γ/2π_MHz/T": -5.774, "Q_barn": -0.0256, "natural_abundance_percent": 0.038, "tests_on_radicals": {"with s-like spin": {"all_electron_a_in_HSE06_MHz": -275, "VASP's_error_percent": {"HSE06": 3, "r²SCAN": 15, "PBEsol": 6}}, "with pure p spin": {"all_electron_a_in_HSE06_MHz": -58.8, "VASP's_error_percent": {"HSE06": 5, "r²SCAN": 69, "PBEsol": 19}}, "VASP's_error_in_b_in_HSE06_percent": 2}}}, "about_the_shells": "No symmetry was imposed on the runs. The approximate point group has those of the crystal's operations that keep the nearby atoms within 0.07 Å (0.2 Å in a flexible network, if its bonds match), and the main spins and their couplings within 15%, in HSE06 or on a mesh if one was run. Spins and tensors are averaged over it, since the supercell and its k-point often have less symmetry than the defect. Where they split like nuclei by more than that, the group found is too low. A shell is the nuclei of one element that lie about as far from the defect's middle and whose principal values match within about 5% of the largest, by symmetry or by chance. Its values are their mean, and its place, neighbours and axis are those of one of them. Only the defect's own atoms, those with the most spin and the most strongly coupled are given, and none that lies nearly as close to the defect's image in the next cell. The values are for one frozen structure, whose spin can be gathered on fewer atoms than ESR finds. A real centre that hops or tunnels between like distortions shows their average, and one on another of the host's sites may differ.", "approximate_point_group": "C2h", "shells": [{"nucleus": "¹⁹⁹Hg", "count": 1, "role": "the defect's own", "place_Å": "0.00 0.00 0.00", "from_the_nearest_atom_with_the_most_spin_Å": 2.21, "neighbours": "6 O at 2.04 to 2.21 Å", "spin_on_each_atom": {"HSE06": 0.159, "DD-PBE0": 0.16, "r²SCAN": 0.17, "PBEsol": 0.171}, "spin_in_its_sphere_in_HSE06": {"s": -0.017, "p": -0.022, "d": 0.185}, "isotropic_a_MHz": {"HSE06": -1135, "DD-PBE0": -1114, "r²SCAN": -805, "PBEsol": -403}, "axial_b_MHz": {"HSE06": 93.3, "DD-PBE0": 93.8, "r²SCAN": 95.6, "PBEsol": 99.3}, "principal_values_in_HSE06_MHz": [-1233, -1224, -949], "axis_of_b_in_HSE06": "0.49 -0.49 0.72"}, {"nucleus": "¹¹⁹Sn", "count": 2, "place_Å": "0.02 -0.02 3.25", "from_the_nearest_atom_with_the_most_spin_Å": 2.03, "neighbours": "6 O at 2.03 to 2.09 Å", "spin_on_each_atom": {"HSE06": -0.002, "DD-PBE0": -0.002, "r²SCAN": -0.002, "PBEsol": 0.0}, "spin_in_its_sphere_in_HSE06": {"s": -0.004, "p": -0.002, "d": 0.002}, "isotropic_a_MHz": {"HSE06": 187, "DD-PBE0": 184, "r²SCAN": 172, "PBEsol": 125}, "axial_b_MHz": {"HSE06": -2.1, "DD-PBE0": -2.1, "r²SCAN": -2.22, "PBEsol": -2.87}, "principal_values_in_HSE06_MHz": [191, 187, 183]}, {"nucleus": "¹⁷O", "count": 2, "role": "the one with the most spin in HSE06", "place_Å": "0.98 -0.97 1.73", "neighbours": "2 Sn at 2.03 to 2.04 Å and 1 Hg at 2.21 Å", "spin_on_each_atom": {"HSE06": 0.304, "DD-PBE0": 0.303, "r²SCAN": 0.284, "PBEsol": 0.263}, "spin_in_its_sphere_in_HSE06": {"s": 0.009, "p": 0.264}, "isotropic_a_MHz": {"HSE06": -58.4, "DD-PBE0": -57.7, "r²SCAN": -69.0, "PBEsol": -41.2}, "core's_part_of_a_in_HSE06_MHz": 42.5, "axial_b_MHz": {"HSE06": -49.7, "DD-PBE0": -49.6, "r²SCAN": -46.1, "PBEsol": -41.3}, "principal_values_in_HSE06_MHz": [-158, -9.41, -8.01], "axis_of_b_in_HSE06": "0.37 -0.37 0.85", "quadrupole_coupling_eQVzz/h_MHz": {"HSE06": 8.9, "DD-PBE0": 8.88, "r²SCAN": 8.44, "PBEsol": 8.41}, "η_in_HSE06": 0.48}, {"nucleus": "¹¹⁹Sn", "count": 2, "place_Å": "2.42 -2.41 1.61", "from_the_nearest_atom_with_the_most_spin_Å": 2.04, "neighbours": "6 O at 2.03 to 2.07 Å", "spin_on_each_atom": {"HSE06": -0.001, "DD-PBE0": -0.001, "r²SCAN": -0.001, "PBEsol": 0.0}, "spin_in_its_sphere_in_HSE06": {"s": -0.003, "p": -0.002, "d": 0.004, "f": 0.001}, "isotropic_a_MHz": {"HSE06": 147, "DD-PBE0": 145, "r²SCAN": 133, "PBEsol": 79.1}, "axial_b_MHz": {"HSE06": -2.45, "DD-PBE0": -2.5, "r²SCAN": -2.09, "PBEsol": -2.96}, "principal_values_in_HSE06_MHz": [150, 149, 142], "axis_of_b_in_HSE06": "0.71 -0.71 -0.06"}, {"nucleus": "¹¹⁹Sn", "count": 2, "place_Å": "-2.41 2.40 1.58", "from_the_nearest_atom_with_the_most_spin_Å": 3.88, "neighbours": "6 O at 2.04 to 2.13 Å", "spin_on_each_atom": {"HSE06": 0.0, "DD-PBE0": 0.0, "r²SCAN": 0.0, "PBEsol": 0.0}, "spin_in_its_sphere_in_HSE06": {"s": -0.001, "d": 0.001}, "isotropic_a_MHz": {"HSE06": 27.7, "DD-PBE0": 27.2, "r²SCAN": 24.5, "PBEsol": 15.3}, "axial_b_MHz": {"HSE06": -0.63, "DD-PBE0": -0.62, "r²SCAN": -0.66, "PBEsol": -0.81}, "principal_values_in_HSE06_MHz": [28.6, 28.0, 26.4], "axis_of_b_in_HSE06": "0.67 -0.67 0.32"}, {"nucleus": "¹⁷O", "count": 2, "place_Å": "-0.90 0.90 1.61", "from_the_nearest_atom_with_the_most_spin_Å": 2.65, "neighbours": "1 Hg at 2.05 Å and 2 Sn at 2.09 to 2.13 Å", "spin_on_each_atom": {"HSE06": 0.044, "DD-PBE0": 0.044, "r²SCAN": 0.043, "PBEsol": 0.041}, "spin_in_its_sphere_in_HSE06": {"s": 0.001, "p": 0.04}, "isotropic_a_MHz": {"HSE06": -7.39, "DD-PBE0": -7.41, "r²SCAN": -11.5, "PBEsol": -7.36}, "core's_part_of_a_in_HSE06_MHz": 6.46, "axial_b_MHz": {"HSE06": -8.01, "DD-PBE0": -8.0, "r²SCAN": -7.86, "PBEsol": -7.18}, "principal_values_in_HSE06_MHz": [-23.4, 0.77, 0.49], "axis_of_b_in_HSE06": "-0.41 0.41 0.81", "quadrupole_coupling_eQVzz/h_MHz": {"HSE06": -11.0, "DD-PBE0": -11.0, "r²SCAN": -10.3, "PBEsol": -9.82}, "η_in_HSE06": 0.93}, {"nucleus": "¹⁷O", "count": 2, "place_Å": "1.43 1.45 0.00", "from_the_nearest_atom_with_the_most_spin_Å": 3.01, "neighbours": "1 Hg at 2.04 Å and 2 Sn at 2.11 Å", "spin_on_each_atom": {"HSE06": 0.031, "DD-PBE0": 0.031, "r²SCAN": 0.03, "PBEsol": 0.03}, "spin_in_its_sphere_in_HSE06": {"s": 0.001, "p": 0.029}, "isotropic_a_MHz": {"HSE06": -8.5, "DD-PBE0": -8.41, "r²SCAN": -11.1, "PBEsol": -8.18}, "core's_part_of_a_in_HSE06_MHz": 4.67, "axial_b_MHz": {"HSE06": -5.95, "DD-PBE0": -5.95, "r²SCAN": -5.65, "PBEsol": -5.25}, "principal_values_in_HSE06_MHz": [-20.4, -2.8, -2.31], "axis_of_b_in_HSE06": "0.71 0.71 0.00", "quadrupole_coupling_eQVzz/h_MHz": {"HSE06": -11.3, "DD-PBE0": -11.2, "r²SCAN": -10.5, "PBEsol": -10.1}, "η_in_HSE06": 0.85}, {"nucleus": "¹¹⁹Sn", "count": 4, "place_Å": "2.38 2.39 -1.63", "from_the_nearest_atom_with_the_most_spin_Å": 3.65, "neighbours": "6 O at 2.05 to 2.11 Å", "spin_on_each_atom": {"HSE06": 0.0, "DD-PBE0": 0.0, "r²SCAN": 0.0, "PBEsol": 0.0}, "spin_in_its_sphere_in_HSE06": {"d": 0.001}, "isotropic_a_MHz": {"HSE06": 16.4, "DD-PBE0": 15.8, "r²SCAN": 13.4, "PBEsol": 7.37}, "axial_b_MHz": {"HSE06": -0.77, "DD-PBE0": -0.77, "r²SCAN": -0.74, "PBEsol": -0.81}, "principal_values_in_HSE06_MHz": [17.3, 17.1, 14.9], "axis_of_b_in_HSE06": "-0.44 -0.52 0.73"}], "agreement_between_methods": {"about": "Each is against HSE06. The overlap is 1 − Σ|s − s′|/Σ(|s| + |s′|) over all atoms, and is 1 where their spins are the same. The counts and the mean are over the shells above that have a principal value of 5 MHz or more in HSE06, and the mean is of the changes' sizes, in the principal value whose axis lies nearest to that of HSE06's largest. DD-PBE0 has nearly HSE06's share of exact exchange in this host, so their agreement is little test.", "DD-PBE0": {"overlap_of_the_atoms'_spins": 1.0, "shells_with_the_same_sign_of_a": "8 of 8", "same_strongest_shell": true, "mean_change_in_the_largest_principal_value_percent": 1}, "r²SCAN": {"overlap_of_the_atoms'_spins": 0.96, "shells_with_the_same_sign_of_a": "8 of 8", "same_strongest_shell": true, "mean_change_in_the_largest_principal_value_percent": 13}, "PBEsol": {"overlap_of_the_atoms'_spins": 0.91, "shells_with_the_same_sign_of_a": "8 of 8", "same_strongest_shell": true, "mean_change_in_the_largest_principal_value_percent": 34}}, "host_crystal": {"space_group": "P4_2/mnm", "primitive_cell_Å": ["0.0000 0.0000 3.2007", "4.7596 0.0000 0.0000", "0.0000 4.7596 0.0000"], "supercell_matrix": [[-2, 2, -1], [2, -1, -2], [-2, -2, 1]], "nearest_image_Å": 12.4}, "run_times": ["a rough start in PBEsol or PBEsol+U, an HSE06 relaxation, and the couplings in HSE06 and then in the three other methods, in VASP (120 atoms): 6,898 s on 16 vCPUs (Intel Xeon)."]}